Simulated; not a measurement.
{"title": "CH₃* + H* → CH₄(g), at two neighbouring top atoms (Ga–CH₃ and Ga–H) on otherwise H-covered GaN(0001), with one Al atom in the nearest like top site that isn't bonded to the site", "sort": "recombinative desorption", "process": "epitaxy on GaN from the vapour, or its doping, pretreatment or contamination", "equation": "CH₃* + H* → CH₄(g)", "surface": "H-covered GaN(0001), with one Al atom in the nearest like top site that isn't bonded to the site: the face that ends in Ga. Three top atoms in four bear H, except at the reacting site. The site is two neighbouring top atoms (Ga and Ga), of which the first bears CH₃ and the second H. In the equation, * marks a group on the surface.", "series": [{"series": "recombinative desorption, as a guest atom changes (reaction: CH₃* + H* → CH₄(g); crystal: GaN; face: (0001); cover of the other sites: H; at two neighbouring top atoms (Ga–CH₃ and Ga–H), with one top atom in four uncovered)", "what_changes": "a guest atom", "here": "with one Al atom in the nearest like top site that isn't bonded to the site"}, {"series": "recombinative desorption, as the reaction changes (crystal: GaN; face: (0001); cover of the other sites: H; site: two neighbouring top atoms; a guest atom: with one Al atom in the nearest like top site that isn't bonded to the site)", "what_changes": "the reaction", "here": "CH₃* + H* → CH₄(g), at two neighbouring top atoms (Ga–CH₃ and Ga–H), with one top atom in four uncovered"}], "method": {"slab": "The slab has 8 atomic layers, and was built at the bulk's r²SCAN+rVV10 lattice constants. Its lowest two layers are held, as is the underside's ending of H on three dangling bonds in four and BF₃ on the fourth. The top's reconstruction and cover were chosen, and weren't tested against others. For this record DFT relaxed all but the 45 held atoms of the slab's 129 (AlGa₄₇B₃CH₂₀N₄₈F₉), in a periodic cell of 11.01 by 11.01 Å at 120° (1.05 nm²) that is 27.5 Å high.", "dft": "Plane-wave PAW DFT in our DFT code, with a cutoff of 570 eV (around which the plane waves fade out), a 2×2 mesh of k-points shifted from Γ by 0.5 and 0.5 of a step, Gaussian smearing of 0.02 eV and a dipole correction. Each gas is one molecule in a box, at the same cutoff. Structures were converged on r²SCAN+rVV10's own forces, to 0.03 eV/Å unless a doubt says otherwise, by our optimiser, in which a learned potential only chooses the next point. Each energy is then a single point with a search for lower electronic states, magnetic ones included. The values in HSE06-D3(BJ), rev-vdW-DF2 and RPBE are such single points on r²SCAN+rVV10's structures, and not those methods' own minima or saddles. RPBE has no dispersion term, so can put a state that dispersion binds, as it does a large adsorbed molecule, far too high.", "search": "Paths were searched with the potential PET-MAD (PET-MAD-S 1.6, learned from r²SCAN without spin), with D3(BJ) added. From 1 choice of reacting atoms it relaxed 100 poses with the bonds half made, tried to climb from 6 of them to saddles, and drove the bonds from 10 other starts, and found 10 paths, repeats included. One of the lowest paths was then tried in DFT. Each saddle has a negative curvature in DFT, and was followed down on both sides. A lower path, or another reaction altogether, may exist.", "zero_point_terms": "They are harmonic, from the vibrations of 12 atoms at and around the reacting bonds, with all the others held. Each is for r²SCAN+rVV10's own states, and needn't suit a method whose value is between others."}, "known_errors": ["This sort of step missed our check against measurements. Against 6 measured barriers to the desorption of H₂ from Si, Ge and diamond, and of HCl and HBr from Ge, with zero-point terms added and the lowest of our mechanisms for each, r²SCAN+rVV10 was off by 0.33 eV on average (15% of their mean size), and too high in 4. On the same structures the error was 0.34 eV (15%) in HSE06-D3(BJ), 0.43 eV (19%) in rev-vdW-DF2, 0.49 eV (21%) in RPBE. Of 8 differences over 0.3 eV between those cases, r²SCAN+rVV10 had the right sign in 8, and was off by 0.63 eV (39%) on average. Most of the references rest on desorption peaks with an assumed prefactor, and are uncertain by about 15%. The largest misses, on diamond, are each for one mechanism. ", "In 94 random steps of this kind, a second search with two to four times the tries found a path more than 0.1 eV lower, or one with no barrier, in 6, where barriers averaged 1.0 eV. Six slower ones hadn't ended, and neither search can find a mechanism that wasn't among its routes.", "On our structures, mostly of non-metals, VASP's single points repeated 133 of r²SCAN+rVV10's barriers to 0.008 eV on average (1% of their mean size), and 159 reaction energies to 0.012 eV (1%). A finer k-mesh moved such values by under 0.01 eV on average (under 1%), and by 0.17 eV at most.", "Energies are electronic ones, extrapolated to no smearing, with no zero-point, thermal or entropy terms and no spin–orbit coupling. They hold for this slab and coverage, and the slab's size wasn't varied for this case."], "reacting_bonds": {"site_and_mechanism": "the two groups join and leave", "bonds_to_form": ["C126–H125"], "bonds_to_break": ["Ga6–C126", "Ga3–H125"]}, "outcome": "One saddle was found on the path.", "values": [{"quantity": "barrier", "definition": "The energy of the saddle less that of the surface before the step.", "eV": {"r²SCAN+rVV10": 2.53, "HSE06-D3(BJ)": 2.62, "rev-vdW-DF2": 2.31, "RPBE": 2.35}, "agreement": "The slab's 3 methods with dispersion span 0.31 eV, or 12% of r²SCAN+rVV10's value.", "zero_point_term_to_add_eV": {"r²SCAN+rVV10": -0.08}}, {"quantity": "reverse barrier", "definition": "The energy of the saddle less that of the path's end.", "eV": {"r²SCAN+rVV10": 0.5, "HSE06-D3(BJ)": 0.55, "rev-vdW-DF2": 0.59, "RPBE": 0.69}, "agreement": "The slab's 3 methods with dispersion span 0.09 eV, or 18% of r²SCAN+rVV10's value.", "zero_point_term_to_add_eV": {"r²SCAN+rVV10": -0.12}}, {"quantity": "reaction energy", "definition": "The energy of the products apart less that of the surface before the step. It's negative where the step releases energy. The surface after is the lowest of 2 relaxed forms.", "eV": {"r²SCAN+rVV10": 2.11, "HSE06-D3(BJ)": 2.28, "rev-vdW-DF2": 1.94, "RPBE": 1.44}, "agreement": "The slab's 3 methods with dispersion agree on the sign, and span 0.34 eV, or 16% of r²SCAN+rVV10's value. RPBE, without dispersion, has the same sign as r²SCAN+rVV10.", "zero_point_term_to_add_eV": {"r²SCAN+rVV10": 0.01}}, {"quantity": "reaction energy before anything leaves", "definition": "The energy of the path's end less that of the surface before the step.", "eV": {"r²SCAN+rVV10": 2.02, "HSE06-D3(BJ)": 2.07, "rev-vdW-DF2": 1.72, "RPBE": 1.66}, "agreement": "The slab's 3 methods with dispersion agree on the sign, and span 0.35 eV, or 17% of r²SCAN+rVV10's value. RPBE, without dispersion, has the same sign as r²SCAN+rVV10.", "zero_point_term_to_add_eV": {"r²SCAN+rVV10": 0.04}}, {"quantity": "desorption energy of what leaves", "definition": "The energy of the products apart less that of the path's end. It includes the surface's relaxation afterwards, and no barrier to it was searched for.", "eV": {"r²SCAN+rVV10": 0.09, "HSE06-D3(BJ)": 0.21, "rev-vdW-DF2": 0.22, "RPBE": -0.22}, "agreement": "The slab's 3 methods with dispersion agree on the sign, and span 0.13 eV. RPBE, without dispersion, has the opposite sign to r²SCAN+rVV10.", "zero_point_term_to_add_eV": {"r²SCAN+rVV10": -0.03}}], "rate_constants": {"about": "log₁₀ of rates in s⁻¹ over one saddle at one site, by harmonic transition-state theory. Each takes its method's energies, and r²SCAN+rVV10's quantum vibrations of the atoms that the zero-point terms cover, with those under 50 cm⁻¹ raised to that. The spread is that of the methods with dispersion. It isn't the whole error, since tunnelling, other paths, anharmonic motion and the other atoms' entropy are left out. None is given where a barrier is too low for the theory, or from a molecule that the method binds by under 3kT. They haven't been checked against measurements, and aren't rates of growth or etching.", "tables": [{"of": "From the surface before the step over the saddle.", "rates": [{"celsius": 700, "log10_per_second": {"r²SCAN+rVV10": 0.1, "HSE06-D3(BJ)": -0.4, "rev-vdW-DF2": 1.2, "RPBE": 1.0}, "spread_in_decades": 1.6}, {"celsius": 900, "log10_per_second": {"r²SCAN+rVV10": 2.3, "HSE06-D3(BJ)": 1.9, "rev-vdW-DF2": 3.2, "RPBE": 3.1}, "spread_in_decades": 1.3}, {"celsius": 1100, "log10_per_second": {"r²SCAN+rVV10": 3.9, "HSE06-D3(BJ)": 3.5, "rev-vdW-DF2": 4.7, "RPBE": 4.5}, "spread_in_decades": 1.2}]}]}, "states": {"about": "All of these are r²SCAN+rVV10's, unless a key names another method. An atom's number is its place in the cell, and a bonded neighbour is any atom within about 1.3 times the sum of the covalent radii, which at a saddle can be a mere contact. Energies count from the surface before the step, with any arriving gas far away. An imaginary wavenumber is from DFT's curvature along a direction that the optimiser's model gave, so its size is a lower limit. Stiff vibrations are the harmonic ones above 1300 cm⁻¹, of the atoms around the reacting bonds alone. Atoms' moments are Hirshfeld's. A slab's gap and edges are those of the whole thin slab at its k-points, surface states and underside included, so they aren't the material's own. Those points omit Γ, so they can overstate even the slab's gap, and serve only to compare states. Where a molecule has no bound empty level, its LUMO is a state of its box. The dipole is the whole cell's, and is positive where its positive end is on top.", "in_order": [{"state": "the surface before the step", "is": "a minimum", "energy_eV": 0.0, "lengths_Å": {"C126–H125": 3.28, "Ga6–C126": 1.96, "Ga3–H125": 1.55}, "stiff_vibrations_per_cm": [1442, 1448, 1993, 3031, 3105, 3134], "bonded_neighbours_Å": {"Ga3": "H125 1.55, N17 1.96, N15 1.98, N13 1.99", "Ga6": "C126 1.96, N17 1.97, N20 2.00, N16 2.01", "H125": "Ga3 1.55", "C126": "H129 1.09, H128 1.09, H127 1.09, Ga6 1.96"}, "bader_charges_e": {"Ga3": 1.49, "Ga6": 1.54, "H125": -0.37, "C126": -0.42}, "gap_eV": {"r²SCAN+rVV10": 3.26, "HSE06-D3(BJ)": 4.16}, "band_edges_from_the_vacuum_eV": {"r²SCAN+rVV10": {"highest_filled": -7.14, "lowest_empty": -3.88}, "HSE06-D3(BJ)": {"highest_filled": -7.68, "lowest_empty": -3.52}}, "dipole_e_Å": 0.65}, {"state": "the path's start", "is": "a minimum", "energy_eV": 0.0, "lengths_Å": {"C126–H125": 3.23, "Ga6–C126": 1.96, "Ga3–H125": 1.55}}, {"state": "the saddle", "is": "a saddle", "energy_eV": 2.53, "lengths_Å": {"C126–H125": 1.35, "Ga6–C126": 2.19, "Ga3–H125": 1.96}, "angles_deg": {"Ga6–C126–H125": 70, "Ga3–H125–C126": 170}, "imaginary_wavenumber_per_cm": 1058, "stiff_vibrations_per_cm": [1428, 1451, 1469, 2847, 3067, 3143], "bonded_neighbours_Å": {"Ga3": "H125 1.96, N15 2.09, N17 2.09, N13 2.10", "Ga6": "N17 1.90, N16 1.95, N20 1.96, C126 2.19", "H125": "C126 1.35, Ga3 1.96", "C126": "H129 1.09, H128 1.09, H127 1.11, H125 1.35, Ga6 2.19"}, "bader_charges_e": {"Ga3": 0.85, "Ga6": 1.63, "H125": 0.08, "C126": -0.43}, "gap_eV": {"r²SCAN+rVV10": 1.37, "HSE06-D3(BJ)": 1.94}, "dipole_e_Å": 0.82}, {"state": "the path's end", "is": "a minimum", "energy_eV": 2.02, "lengths_Å": {"C126–H125": 1.1, "Ga6–C126": 2.76, "Ga3–H125": 2.72}, "stiff_vibrations_per_cm": [1313, 1364, 1533, 1543, 2915, 3043, 3106, 3168], "bonded_neighbours_Å": {"Ga3": "N15 2.15, N13 2.17, N17 2.20", "Ga6": "N17 1.85, N16 1.91, N20 1.91", "H125": "C126 1.10", "C126": "H129 1.09, H128 1.09, H127 1.10, H125 1.10"}, "bader_charges_e": {"Ga3": 0.65, "Ga6": 1.63, "H125": 0.0, "C126": -0.08}, "gap_eV": {"r²SCAN+rVV10": 1.16, "HSE06-D3(BJ)": 1.7}, "dipole_e_Å": 0.79}, {"state": "the surface after the step", "is": "a minimum", "bonded_neighbours_Å": {"Ga3": "N17 1.97, N13 1.99, N15 2.01", "Ga6": "N17 1.97, N16 2.01, N20 2.01"}, "bader_charges_e": {"Ga3": 1.12, "Ga6": 1.12}, "moments_muB": {"cell": 0.0, "Ga3": -0.51, "Ga6": 0.51}, "gap_eV": {"r²SCAN+rVV10": 1.36, "HSE06-D3(BJ)": 1.85}, "band_edges_from_the_vacuum_eV": {"r²SCAN+rVV10": {"highest_filled": -5.39, "lowest_empty": -4.03}, "HSE06-D3(BJ)": {"highest_filled": -5.56, "lowest_empty": -3.71}}, "dipole_e_Å": 0.62}, {"state": "the leaving gas", "is": "a molecule of CH₄", "lengths_Å": {"C126–H125": 1.09}, "bonded_neighbours_Å": {"H125": "C126 1.09", "C126": "H125 1.09, H129 1.09, H128 1.09, H127 1.09"}, "bader_charges_e": {"H125": 0.0, "C126": 0.02}, "homo_lumo_gap_eV": {"r²SCAN+rVV10": 9.74, "HSE06-D3(BJ)": 10.18}}]}, "structures": {"about": "Positions in Å of the reacting groups and the atoms that hold them, with the vacuum along +z. The slab is periodic in its plane, so two bonded atoms may be printed a cell apart. The minima and saddles are r²SCAN+rVV10's.", "the path's start": "Ga3 0.92 1.61 16.52; Ga6 3.65 3.17 16.55; N13 1.82 0.01 15.77; N15 -0.91 1.57 15.76; N16 4.63 1.61 15.77; N17 1.84 3.18 15.77; N20 4.60 4.74 15.78; H125 0.88 1.58 18.07; C126 3.68 3.13 18.51; H127 4.69 3.30 18.88; H128 3.01 3.88 18.93; H129 3.35 2.15 18.88", "the saddle": "Ga3 0.98 1.63 16.76; Ga6 3.60 3.15 16.36; N13 1.81 -0.01 15.76; N15 -0.88 1.56 15.81; N16 4.62 1.60 15.77; N17 1.82 3.22 15.70; N20 4.59 4.74 15.80; H125 2.41 2.30 17.92; C126 3.45 2.89 18.53; H127 4.36 3.54 18.43; H128 2.80 3.45 19.20; H129 3.84 2.00 19.01", "the path's end": "Ga3 0.90 1.58 16.92; Ga6 3.63 3.17 16.16; N13 1.81 -0.02 15.77; N15 -0.92 1.55 15.78; N16 4.63 1.60 15.79; N17 1.82 3.22 15.77; N20 4.62 4.76 15.78; H125 2.91 2.72 18.36; C126 3.72 3.20 18.92; H127 4.46 3.75 18.32; H128 3.25 3.91 19.60; H129 4.26 2.43 19.46"}, "run_times": ["relaxations with the learned potential PET-MAD and D3(BJ) (129 atoms): 45 s on 8 vCPUs (AMD EPYC).", "search for the step's paths with the learned potential PET-MAD and D3(BJ) (129 atoms): 2,317 s on 16 vCPUs (AMD EPYC).", "r²SCAN+rVV10 relaxation in our DFT code, with the learned potential PET-MAD choosing the steps, 4 runs (124 to 129 atoms): 102 to 501 s each on 16 vCPUs (AMD EPYC).", "r²SCAN+rVV10 single point in our DFT code, with a search for lower electronic states, 8 runs (124 to 129 atoms): 266 to 727 s each on 16 vCPUs (AMD EPYC, Intel Xeon).", "r²SCAN+rVV10 search for saddles and their ends in our DFT code, with the learned potential PET-MAD choosing the steps (129 atoms): 2,581 s on 16 vCPUs (AMD EPYC).", "r²SCAN+rVV10 relaxation of a molecule in our DFT code, with the learned potential PET-MAD choosing the steps (5 atoms): 24 s on 8 vCPUs (AMD EPYC).", "r²SCAN+rVV10 single point of a molecule in our DFT code, with a search for lower electronic states (5 atoms): 25 s on 8 vCPUs (AMD EPYC).", "rev-vdW-DF2 single point of a molecule in our DFT code, with a search for lower electronic states (5 atoms): 40 s on 8 vCPUs (Intel Xeon).", "RPBE single point of a molecule in our DFT code, with a search for lower electronic states (5 atoms): 17 s on 8 vCPUs (Intel Xeon).", "HSE06-D3(BJ) single point of a molecule in our DFT code, with a search for lower electronic states (5 atoms): 18 s on 8 vCPUs (AMD EPYC).", "rev-vdW-DF2 single point in our DFT code, with a search for lower electronic states (129 atoms): 124 s on 16 vCPUs (AMD EPYC).", "RPBE single point in our DFT code, with a search for lower electronic states (129 atoms): 156 s on 16 vCPUs (AMD EPYC).", "HSE06-D3(BJ) single point in our DFT code, with a search for lower electronic states (129 atoms): 31 s on one H200.", "rev-vdW-DF2 single points on 3 structures in our DFT code, with a search for lower electronic states (129 atoms): 616 s on 16 vCPUs (AMD EPYC).", "RPBE single points on 3 structures in our DFT code, with a search for lower electronic states (129 atoms): 619 s on 16 vCPUs (AMD EPYC).", "HSE06-D3(BJ) single points on 3 structures in our DFT code, with a search for lower electronic states (129 atoms): 70 s on one H200.", "r²SCAN+rVV10 force constants by finite differences in our DFT code, 4 runs (124 to 129 atoms): 1,454 to 3,048 s each on 16 vCPUs (AMD EPYC).", "r²SCAN+rVV10 force constants by finite differences in our DFT code (5 atoms): 82 s on 8 vCPUs (AMD EPYC)."]}